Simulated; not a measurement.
{"formula": "CrCoSi2", "space_group": "P2_1", "property": "magnetocrystalline anisotropy and orbital moments", "method": {"name": "r²SCAN with spin–orbit coupling, in the projected form, by second variation, summed by tetrahedra, without the spins' canting", "program": "dft", "known_error": "On 20 ferromagnetic metals in our tests, given their measured structures and orders, it had the measured easy direction for 16 and the anisotropy constant within a factor of two for 10, but another order can reverse its sign. r²SCAN has no unique form for spins that can tilt. On 60 random magnets with small cells, in the DFT code but with smearing, older PAW data and coarser k-meshes, the spin–orbit part in its multicollinear form, which we trust less, differed from the projected form's by a median of 21%, and had the other sign for 6."}, "notes": ["The anisotropy is for 0 K, and includes the dipolar energy. We haven't tested the orbital moments against measurements.", "The remaining notes are on the crystal's structure and ground state.", "r²SCAN puts the magnetic metals Cr, Fe and Co too low in energy beside many of their compounds, so one that has been made can seem unstable, most of all where that element is among its competing phases.", "r²SCAN can give a metal moments that are too large, or that the real one lacks, and can choose the wrong order."], "values": {"anisotropy_constant_MJ_per_m3": 0.14, "anisotropy_energy_meV_per_magnetic_atom": 0.04, "easy_axis": "a", "hard_axis": "b", "direction_is_clear_of_the_k_point_error": true, "spin_magnetisation_T": 0.2, "orbital_moments_μB": {"spins along a": {"Cr": 0.009, "Co": -0.005}, "spins along c": {"Cr": 0.005, "Co": -0.003}}}, "structure": {"cell": {"a": 4.527, "b": 4.415, "c": 4.524, "beta": 90.28}, "sites": [["Cr", "2a", 0.1004, 0, 0.1253], ["Co", "2a", 0.3907, 0.776, 0.6378], ["Si", "2a", 0.094, 0.4817, 0.3588], ["Si", "2a", 0.4146, 0.295, 0.8396]], "relaxed_in": "r²SCAN", "starting_structure": "a calculated one from the Alexandria database"}, "ground_state": {"method": "r²SCAN", "program": "dft", "energy_above_hull_meV_per_atom": 91, "magnetic_order": "ferromagnetic"}, "notes_on_the_results": {"notes": ["Spin–orbit coupling is added to the collinear state by second variation. In r²SCAN the spin moments within atomic spheres are Cr 0.78, Co −0.05 μB.", "The easiest direction is a. Spins along c cost 0.040 meV per magnetic atom more, and along b, the hardest, 0.047. The barrier between the first two is K = 0.142 MJ/m³, to within about 0.041 from the k-points and how they are summed.", "In meV per magnetic atom, the energy along c less that along a is made of +0.0304 from spin–orbit coupling in second variation with smearing, +0.0104 from removing the smearing and −0.0008 from the dipolar fields between the atoms (without a sample's shape). Half the change in each element's spin–orbit energy is Cr −0.0064, Co +0.0360, Si +0.0004. That splits what two elements cause together equally between them, and would add up to the first part if second order were exact.", "Orbital moments are means over a site's atoms, projected on orthogonalised (Löwdin) atomic orbitals, in second variation, and positive where parallel to the atom's spin.", "The anisotropy field 2|K|/M would be 1.79 T and the hardness 2.12, but no field, magnetic hardness or energy product is given as a value where μ₀M is under 0.2 T.", "The dipolar part is summed over the spin density of the run without spin–orbit coupling. It leaves out each atom's field on itself, taking an atom to be all the points that lie nearest to it.", "In its projected form, r²SCAN sees the spin density only along the direction that is being tested, so a tilt of the spins away from that direction has no exchange field. Symmetry lets the spins cant when they lie along some of these directions. The projected form leaves out the energy of that canting, which can exceed the whole anisotropy, and reverse its sign.", "The finest k-mesh has 3,456 points. The directions' energies are summed on it by tetrahedra, which have no smearing but converge more slowly with the k-mesh. The density, the spin and orbital moments and the elements' shares have a Gaussian smearing of 0.1 eV. The PAW data and the cutoff, of 561 eV, are the defaults of the DFT code."]}, "run_times": {"this_property": ["r²SCAN single point (8 atoms, 432 k-points, spin-polarised): 47 s on 4 vCPUs (Intel Xeon).", "NumPy and SciPy, dipolar sum over the spin density: 2 s on 4 vCPUs (Intel Xeon).", "r²SCAN single point with force-theorem magnetic anisotropy, continued from the converged state (8 atoms, 432 k-points, 3,456-point k-mesh for the non-self-consistent bands, spin-polarised): 5.1 min on 4 vCPUs (Intel Xeon).", "Together these used 24 vCPU-minutes."]}}